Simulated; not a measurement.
{"material": "amorphous Zr₄₅Sr₃₃Al₁₇La₅ oxynitride with 38% N", "nominal_atomic_percent": {"Al": 7.36, "La": 2.16, "N": 21.56, "O": 35.17, "Sr": 14.28, "Zr": 19.47}, "how_its_cells_were_made": "The learned potential PET-MAD-S 1.6 cooled 6 melts of about 98 atoms (starting temperature 3700 to 4400 K) at 81 to 96 K/ps, with its pressure corrected to DFT's, to 45% of their starting temperature, and then to 300 K in a few ps. VASP, in r²SCAN+rVV10 without spin, then relaxed each glass's atoms and volume at 0 K. Springs kept the hot anions from pairing. So fast a quench leaves more disorder than a real glass has, and the composition may really crystallise or unmix.", "cell": "Number 4 of 6. One cell's values scatter about the glass's.", "atoms_in_the_cell": {"Al": 7, "La": 2, "N": 21, "O": 34, "Sr": 14, "Zr": 19}, "structure": {"method": "A learned potential's quench, last relaxed in r²SCAN+rVV10 by our DFT code.", "cubic_cell_side_angstrom": 11.399, "positions_angstrom": {"Al": [[3.59, 2.55, 9.58], [5.19, 8.19, 6.02], [1.84, 7.21, 1.52], [5.32, 3.19, 0.87], [0.06, 1.88, 6.81], [6.44, 6.09, 1.01], [3.44, 10.46, 5.15]], "La": [[7.14, 10.64, 6.73], [8.91, 7.25, 6.55]], "N": [[11.21, 7.67, 5.93], [10.17, 8.43, 10.94], [8.61, 6.63, 8.8], [2.77, 3.12, 8.05], [6.81, 5.75, 10.7], [5.31, 6.94, 4.64], [5.13, 9.77, 5.22], [0.37, 7.85, 2.56], [2.88, 0.87, 9.91], [0.08, 11.14, 3.68], [8.03, 0.26, 9.35], [8.92, 2.52, 3.51], [7.48, 8.73, 10.55], [11.0, 2.19, 8.58], [1.12, 9.74, 8.88], [5.36, 2.49, 8.73], [6.78, 2.59, 11.22], [3.33, 10.56, 3.27], [4.07, 3.95, 5.69], [0.77, 3.08, 5.59], [10.76, 11.29, 10.47]], "O": [[1.55, 5.87, 7.83], [6.15, 9.86, 2.15], [9.18, 7.18, 4.1], [1.17, 10.36, 1.11], [9.72, 4.83, 5.85], [4.05, 3.57, 11.02], [2.28, 5.54, 1.32], [5.35, 11.12, 8.1], [8.43, 3.38, 8.94], [10.23, 5.12, 10.95], [9.14, 9.54, 7.65], [5.87, 4.63, 1.86], [3.03, 7.91, 2.66], [1.83, 6.02, 5.0], [4.96, 1.91, 2.01], [1.15, 0.55, 7.02], [10.97, 4.79, 3.07], [6.26, 1.54, 6.07], [9.34, 11.23, 1.94], [10.0, 1.39, 5.88], [10.1, 2.21, 0.37], [3.88, 7.53, 7.02], [5.44, 7.43, 1.51], [4.82, 8.04, 10.04], [6.58, 8.1, 7.16], [5.35, 10.96, 11.16], [1.2, 1.79, 1.68], [5.4, 5.52, 8.45], [7.99, 10.85, 4.55], [2.1, 9.36, 5.51], [8.14, 6.42, 1.49], [3.58, 0.76, 5.62], [1.99, 7.81, 11.27], [7.0, 5.02, 6.11]], "Sr": [[8.67, 3.86, 1.28], [3.27, 0.47, 0.94], [3.6, 9.65, 8.69], [9.14, 8.72, 2.2], [3.31, 5.99, 10.12], [8.05, 2.93, 6.58], [1.95, 1.54, 3.99], [7.41, 5.61, 3.84], [10.57, 4.79, 8.52], [7.2, 0.58, 1.25], [0.61, 3.97, 0.87], [3.7, 5.44, 3.26], [5.65, 0.62, 3.96], [11.24, 10.13, 6.39]], "Zr": [[6.64, 3.93, 9.64], [2.13, 4.27, 6.58], [9.02, 6.69, 10.84], [6.06, 0.75, 9.63], [9.53, 1.7, 9.87], [4.45, 2.14, 6.84], [11.16, 6.68, 4.07], [4.79, 8.75, 3.24], [9.13, 9.81, 9.64], [10.43, 3.57, 4.54], [1.74, 7.39, 6.44], [9.49, 0.57, 3.98], [1.08, 0.49, 9.06], [5.18, 5.54, 6.39], [6.58, 7.17, 9.11], [0.62, 9.22, 10.77], [11.11, 0.51, 1.15], [1.42, 9.68, 3.13], [5.79, 9.02, 0.15]]}}, "density": {"method": "The volume that VASP's r²SCAN+rVV10 gave after the learned potential's quench.", "known_error": "It was 4% from the measured density (root mean square) in 45 oxide glasses and dense films.", "g_per_cm3": 4.78}, "thermal_conductivity": {"method": "Calculated by the harmonic theory of Allen and Feldman, in r²SCAN+rVV10 without spin, by our plane-wave PAW DFT code. That relaxed the cell's atoms again at its volume, to 0.003 eV/Å, and found its force constants by perturbation theory, at 500 eV and Γ. They were interpolated to 4×4×4 wavevectors, with the long-ranged forces of the Born charges. A mode's diffusivity sums its couplings to the others by the heat flux, and we gave that sum's delta function a Gaussian's standard deviation of 1 meV, which is four spacings of the lower half of the modes. The modes have Bose–Einstein statistics, and the structure is frozen at every temperature. Anharmonicity, the long free paths of sound waves, any electrons' heat and a film's interfaces are left out.", "known_error": "It usually reads low, and it failed its check on films. For about 55 bulk oxide glasses at room temperature, it gave a median 0.8 of the measured value, and 0.65 to 1.1 for eight in ten. About a quarter of those were measured as diffusivities, which we multiplied by our own heat capacities. For 19 oxide and nitride films the median was 0.8 too, but that range was 0.5 to 1.6, and it predicted the changes between one laboratory's films no better than assuming none. In–Zn and In–Ga–Zn oxides read 0.45 to 0.75, and no oxide of Hf or Zr could be checked. Other temperatures are nearly unchecked, and the cold values can be much lower still, as Si₃N₄'s was at 100 K.", "at_300_k_w_per_m_k": 0.737, "along_x_y_and_z_at_300_k_w_per_m_k": [0.717, 0.767, 0.725], "by_temperature_w_per_m_k": {"100 K": 0.414, "150 K": 0.541, "200 K": 0.629, "250 K": 0.692, "300 K": 0.737, "400 K": 0.792, "500 K": 0.823, "600 K": 0.842}}, "dielectric_response": {"method": "Perturbation theory in r²SCAN+rVV10 by our DFT code, on a shifted 2×2×2 mesh, with the ions' part from the harmonic modes at Γ. One soft mode can dominate that part in a cell.", "known_error": "These weren't themselves checked against measurements. In 356 oxide cells both constants were a median 2% above those of a method in VASP, whose static constant erred by about 25% against measured oxides. That one was 1.6 to 1.8 times too high for five of nine films with much La or Zr, and only 0.4 to 0.6 of the four highest measured constants, those of Nb₂O₅, SrTa₂O₆, LaLuO₃ and a bismuth borate.", "electronic_dielectric_constant": 4.62, "static_dielectric_constant": 19.1, "mean_born_charges_e": {"Al": 2.53, "La": 4.23, "N": -2.97, "O": -2.4, "Sr": 2.58, "Zr": 4.31}}, "run_times": ["r²SCAN+rVV10 relaxation, perturbation theory with a field and Allen–Feldman sums in our DFT code (97 atoms): 609 s on 16 vCPUs (AMD EPYC)."]}